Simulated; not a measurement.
{"formula": "Rb2S2", "space_group": "Immm", "property": "phonon spectrum", "method": {"name": "harmonic phonons by finite displacements in r²SCAN+rVV10", "program": "The DFT code for the forces and phonopy 4.13 for the interpolation, with our own scripts for the force constants and sums", "known_error": "In our tests of r²SCAN on insulators without moments, the highest optical frequency at Γ, without any longitudinal shift, was typically 1.3% from the measured one (91 crystals) and the entropy at 298 K 1.2% (62), with nine in ten within about 6 and 4%, but one soft polar mode was 30% too low."}, "notes": ["The force constants are from frozen waves at 12 distinct wavevectors, on a superlattice that is at least 16 Å across.", "The LO–TO splitting is from Born charges and ε∞ found by perturbation theory with r²SCAN.", "The sums over the modes are given whether or not the crystal survives to each temperature, and leave out anharmonicity and thermal expansion.", "An instability between the calculated wavevectors could be missed, as could a weak one to a uniform strain.", "The Debye temperature is that of a Debye spectrum with the same mean frequency, and can lie far from the usual one, which rests on the sound waves.", "The dispersion's lines are in the reciprocal axes of the conventional cell, and run from Γ up to the wave that doubles the primitive cell. A point with * is interpolated, which is least sure for the lowest branches, and can make a real mode imaginary. At ζ = 0 the longitudinal modes have their shift for that direction.", "Wavevectors q are in the reciprocal axes of the conventional cell.", "The remaining notes are on the crystal's structure and ground state.", "A real form can lie above another if it is made at high pressure or temperature. DFT can also misrank two forms, as r²SCAN puts rutile above anatase, and hcp Co above bcc.", "The gap in r²SCAN+rVV10 is typically 20 to 30% too narrow, by our tests."], "values": {"has_imaginary_modes": false, "highest_frequency_cm-1": 482, "optical_frequencies_at_gamma_cm-1": [64, 80, 89, 127, 135, 139, 139, 144, 481], "frequencies_at_zone_boundary_cm-1": {"q = (0, 1/2, 1/2)": [21, 30, 72, 77, 82, 92, 129, 130, 140, 142, 148, 482], "q = (0, 0, 1)": [32, 62, 69, 72, 90, 108, 111, 116, 140, 140, 152, 481], "q = (1/2, 0, 1/2)": [43, 56, 66, 79, 80, 96, 117, 123, 139, 150, 151, 480], "q = (1/2, 1/2, 0)": [59, 60, 64, 67, 70, 98, 122, 128, 138, 152, 152, 481]}, "dispersion_cm-1": {"(ζ, 0, 0)": {"ζ = 0": [0, 0, 0, 64, 80, 89, 127, 135, 139, 144, 182, 481], "ζ = 1/4*": [20, 23, 46, 67, 81, 89, 123, 131, 141, 146, 174, 481], "ζ = 1/2": [51, 56, 70, 74, 76, 92, 116, 124, 139, 150, 157, 480], "ζ = 3/4*": [64, 66, 68, 75, 78, 100, 112, 118, 145, 145, 145, 481], "ζ = 1": [32, 62, 69, 72, 90, 108, 111, 116, 140, 140, 152, 481]}, "(0, ζ, 0)": {"ζ = 0": [0, 0, 0, 64, 80, 89, 135, 139, 139, 144, 163, 481], "ζ = 1/4*": [12, 25, 36, 66, 79, 90, 133, 136, 143, 143, 156, 482], "ζ = 1/2": [23, 47, 68, 68, 76, 93, 129, 139, 141, 143, 144, 482], "ζ = 3/4*": [30, 61, 67, 74, 91, 97, 121, 122, 139, 142, 149, 481], "ζ = 1": [32, 62, 69, 72, 90, 108, 111, 116, 140, 140, 152, 481]}, "(0, 0, ζ)": {"ζ = 0": [0, 0, 0, 64, 80, 89, 127, 135, 139, 139, 184, 481], "ζ = 1/4*": [10, 20, 32, 69, 80, 87, 125, 133, 139, 139, 181, 481], "ζ = 1/2": [20, 39, 60, 77, 78, 86, 119, 128, 139, 140, 172, 481], "ζ = 3/4*": [28, 55, 69, 74, 87, 97, 113, 121, 140, 140, 160, 481], "ζ = 1": [32, 62, 69, 72, 90, 108, 111, 116, 140, 140, 152, 481]}}, "density_of_states": {"bin_width_cm-1": 25, "percent_of_modes": [2, 9, 21, 18, 8, 26, 7, 0, 0, 0, 0, 0, 0, 0, 0, 0, 0, 0, 0, 8]}, "mean_frequency_cm-1": 131, "mean_frequency_by_element_cm-1": {"Rb": 77, "S": 184}, "debye_temperature_of_the_mean_frequency_K": 251, "widest_gap_cm-1": 296, "branch_groups": [{"branches": 11, "range_cm-1": [0, 184], "kinetic_energy_percent": {"Rb": 55, "S": 45}}, {"branches": 1, "range_cm-1": [480, 482], "kinetic_energy_percent": {"S": 100}}], "zero_point_energy_meV_per_atom": 24.3, "vibrational_free_energy_meV_per_atom": {"50 K": 23, "100 K": 16, "200 K": -13, "298 K": -52, "600 K": -217, "1000 K": -494}, "vibrational_entropy_J_per_K_mol_atoms": {"50 K": 8.1, "100 K": 19.3, "200 K": 33.9, "298 K": 43.2, "600 K": 60.1, "1000 K": 72.8}, "isochoric_heat_capacity_J_per_K_mol_atoms": {"50 K": 12.5, "100 K": 19.2, "200 K": 22.6, "298 K": 23.7, "600 K": 24.6, "1000 K": 24.8}, "isochoric_specific_heat_at_298_K_J_per_g_K": 0.404, "mean_on_site_force_constant_N_per_m": {"Rb": 34, "S": 99}, "rms_displacement_along_one_axis_at_298_K_Å": {"Rb": 0.172, "S": 0.172}, "rms_displacement_along_one_axis_at_0_K_Å": {"Rb": 0.056, "S": 0.067}, "rms_displacement_by_axis_at_298_K_Å": {"Rb": {"a": 0.188, "b": 0.167, "c": 0.161}, "S": {"a": 0.191, "b": 0.153, "c": 0.172}}}, "structure": {"cell": {"a": 4.942, "b": 6.856, "c": 8.585}, "sites": [["Rb", "4i", 0, 0, 0.2729], ["S", "4g", 0, 0.3453, 0]], "relaxed_in": "r²SCAN+rVV10", "starting_structure": "a calculated one from the Materials Project"}, "ground_state": {"method": "r²SCAN+rVV10", "program": "dft", "energy_above_hull_meV_per_atom": 15, "magnetic_order": "none"}, "notes_on_the_results": {"notes": ["The optical frequencies at Γ are without the shift of the longitudinal modes, which takes none above the highest.", "The zone's boundary is listed only where a wave doubles the cell. The softest mode there has 71% of its kinetic energy on Rb and 29% on S, and moves the atoms mostly along a.", "The remaining notes are on the crystal's structure and ground state.", "The crystal lies 15 meV per atom above another structure of this formula, one built by analogy with a form of RbTe, in space group Pbam."]}, "run_times": {"this_property": ["r²SCAN+rVV10 single point, 7 runs (4 atoms, 256 k-points): 12 to 20 s each on 4 vCPUs (AMD EPYC), summing to 2.0 min.", "r²SCAN+rVV10 single point, 38 runs: from 5 s (8 atoms, 128 k-points) to 18 s (16 atoms, 64 k-points) on 16 vCPUs (AMD EPYC), summing to 7.6 min.", "r²SCAN DFPT permittivity and Born charges with their ground state (4 atoms, 96 k-points, further k-points of its own for the field's response): 15 s on 4 vCPUs (AMD EPYC).", "phonopy, phonon spectrum and thermal properties from given force constants (4 atoms): 2 s on 4 vCPUs (AMD EPYC).", "phonopy, phonon density of states from given force constants (4 atoms): 2 s on 4 vCPUs (AMD EPYC).", "phonopy, phonon dispersion from given force constants (4 atoms): 2 s on 4 vCPUs (AMD EPYC).", "Together these used 2.2 vCPU-hours."]}}